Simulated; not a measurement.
{"formula": "LaPt3Sn", "space_group": "P4mm", "property": "Mössbauer parameters", "of": {"nucleus": "119Sn"}, "method": {"name": "r²SCAN", "program": "dft", "known_error": "In our tests its isomer shifts missed 27 measured ones by 0.12 mm/s on average, and its splittings were typically a quarter off, and too large for tin(II)."}, "notes": ["The parameters are for atoms at rest. Velocities are for the γ ray of 23.87 keV. The splitting has the sign of eQVzz, for the excited level's tabulated quadrupole moment Q of −132 mb (Stone, IAEA, INDC(NDS)-0833, 2021).", "The isomer shift is against CaSnO₃ or SnO₂, from the density at the nucleus by a straight line that is fitted to the measured shifts of 27 sites. How well it ranks similar crystals hasn't been tested.", "Spin–orbit coupling is left out, which can move the gradients at and beside Pt and Sn. In our tests it moved some heavy elements' by next to nothing, and Bi's in Bi₂Se₃ by over half."], "structure": {"cell": {"a": 4.178, "c": 6.14}, "sites": [["La", "1a", 0, 0, 0], ["Pt", "1b", 0.5, 0.5, 0.0673], ["Pt", "2c", 0.5, 0, 0.3794], ["Sn", "1b", 0.5, 0.5, 0.6465]], "relaxed_in": "r²SCAN", "starting_structure": "a guess, made by putting other elements into another crystal's structure, and relaxing or resizing it with learned potentials"}, "values": {"sites": {"Sn": {"isomer_shift_mm_per_s": 1.62, "quadrupole_splitting_mm_per_s": 1.03, "Vzz_1e21_V_per_m2": -12.5, "asymmetry": 0, "Vzz_axis": "along c (towards a neighbouring Pt)"}}}, "ground_state": {"method": "r²SCAN", "program": "dft", "energy_above_hull_meV_per_atom": 45, "magnetic_order": "none"}, "notes_on_the_results": {"notes": ["By Löwdin's projections, Sn's valence shell holds 1.42 s and 2.78 p electrons, of which the p orbital along the axis of Vzz holds 0.99 electrons, and the two across it 0.90 each on average. These counts move charge from anions to cations, so they compare only between sites with like neighbours, and to about 0.03 electron. In our tests an imbalance of under 0.2 electron followed the gradient poorly. In a few test crystals an s electron was worth about +3.6 mm/s of shift, and a p electron −0.4."]}, "run_times": {"this_property": ["r²SCAN single point with electric field gradients, 2 runs (5 atoms): 43 s (1,694 k-points) and 75 s (3,528 k-points) on 4 vCPUs (Intel Xeon).", "r²SCAN single point (5 atoms, 810 k-points): 38 s on 4 vCPUs (Intel Xeon).", "Together these used 10 vCPU-minutes."]}}